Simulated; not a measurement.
{"material": "amorphous Nb₂O₅ on AlGaAs₂", "family": "amorphous insulators on silicon, germanium and other cubic channels", "design": {"channel": "AlGaAs2", "host": "Nb", "guest": null, "share": 0.4, "nitrogen": 0}, "what": "one periodic stack of amorphous Nb₂O₅ and AlGaAs₂(001), with two interfaces", "formula": "Al24Ga24Nb36As40O102", "method": "A stack is periodic, with two abrupt interfaces on AlGaAs₂(001), and has no native oxide, interlayer, hydrogen or fixed charge. Both of the channel's faces end in Al and Ga. The insulator has just enough extra anions to take the electrons of the faces' cut bonds. The channel is an unstrained, ordered cell of eight atoms, and not a random alloy. The insulator was melted and quenched between the faces by the learned potential PET-MAD, with every mass set to 25 u, under restraints that keep the channel whole, its back bonds free of anions, the anions apart and the film unpolarised. Then r²SCAN relaxed it for up to about eight steps at one k-point, with the channel's inner planes held, and lined up the two sides by the potentials at their atoms. The insulator's edges are medians over 6 cells of the glass alone, which PET-MAD quenched and r²SCAN relaxed. They are from PBE0 with 1/ε∞ of exact exchange, in one snapshot of PET-MAD's zero-point and 300 K vibrations. The channel's edges are HSE06's at r²SCAN's lattice, with the valence edge raised as spin–orbit coupling raises r²SCAN's. The code is our DFT code, but for the channel's lattice and spin–orbit shift and the glass's ε∞, which are VASP's.", "check_against_measurements": {"summary": "This method failed its check, against internal photoemission from one group on 12 channels and photoemission from seven groups on silicon. Between channels, a change in the insulator's conduction edge over the channel's valence edge was 0.68 eV off (root mean square), where 0.5 was allowed and predicting no change gives 0.70. A change of insulator was 0.69 eV off for electrons, against 0.64, and 0.87 for holes, against 0.92. Without silica, both were about twice as far off as predicting no change. Against internal photoemission, the conduction edges of insulators other than silica lay 0.5 eV too low on silicon, on average, and 0.5 eV too high on germanium. Barriers for holes were 0.7 eV too high on average, and Al₂O₃'s and HfO₂'s on silicon 0.9 to 2.3 eV too high. Nine of the alloy channels weren't compared, SiGe among them. The channel's gap, which the barrier for electrons subtracts, is unchecked, as are the density, the permittivity and the bonds.", "properties": {}}, "caveats": ["The potential feels no long-range field, and it sets where the ions near the interface end up, and so the interface's dipole. Melting eight pairs again in r²SCAN moved their mean barriers by up to 0.7 eV, and the standard errors leave that out.", "A stack has a gap if r²SCAN gives it over 0.3 eV at its one k-point. The others are averaged in, and the mean is unsound if they are the majority.", "By our own rule, a cell is partly crystallised if its cations' strongest Bragg peak is over half a perfect crystal's. Glassy ones have 0.15 to 0.4 of it, and some lie between.", "The hybrid's gaps of these glasses can miss those of real films by about 2 eV either way. Silica's is 9.9 eV against a measured 8.9 (Afanas'ev and Stesmans, 2000)."], "this_stack": {"electron_barrier_ev": -0.501, "hole_barrier_ev": 4.034, "r2scan_gap_at_one_k_point_ev": 0.086}, "mean_of_all_stacks": {"electron_barrier_ev": -0.38, "hole_barrier_ev": 3.913, "percent_with_a_gap": 60.0}, "partly_crystallised": false, "strongest_bragg_peak_of_the_cations": 0.336, "mean_atom_of_the_channel_faces": {"bonds_to_insulator_anions": 2.312, "bonds_to_insulator_cations": 0.125, "bonds_along_the_face": 0.0, "share_with_under_four_bonds": 0.062}, "largest_force_left_ev_angstrom": 0.238, "quench_ps": 14.4, "structure_from_learned_potential": {"lattice_angstrom": [[11.347, 0.0, 0.0], [0.0, 11.347, 0.0], [0.0, 0.0, 36.931]], "sites_fractional": [["Al", 0.0154, 0.9923, 0.3998], ["Ga", 0.2158, 0.2178, 0.3925], ["Al", 0.0276, 0.5191, 0.387], ["Ga", 0.2259, 0.7259, 0.3826], ["Al", 0.5247, 0.0404, 0.3924], ["Ga", 0.7261, 0.2143, 0.3703], ["Al", 0.5257, 0.4997, 0.3839], ["Ga", 0.7741, 0.7782, 0.3855], ["As", 0.1269, 0.3718, 0.3493], ["As", 0.3722, 0.1273, 0.3513], ["As", 0.1191, 0.8758, 0.3491], ["As", 0.3804, 0.6201, 0.3478], ["As", 0.6279, 0.3759, 0.3413], ["As", 0.8915, 0.1133, 0.3471], ["As", 0.6196, 0.8823, 0.3508], ["As", 0.8788, 0.6258, 0.3492], ["Al", 0.0003, 0.2514, 0.3089], ["Ga", 0.2509, 0.9987, 0.3109], ["Al", 0.0008, 0.7514, 0.3088], ["Ga", 0.2517, 0.4963, 0.3092], ["Al", 0.492, 0.2462, 0.3081], ["Ga", 0.7516, 0.9995, 0.3093], ["Al", 0.5005, 0.7532, 0.3097], ["Ga", 0.7562, 0.5053, 0.3072], ["As", 0.1246, 0.125, 0.2689], ["As", 0.3754, 0.375, 0.2689], ["As", 0.1246, 0.625, 0.2689], ["As", 0.3754, 0.875, 0.2689], ["As", 0.6246, 0.125, 0.2689], ["As", 0.8754, 0.375, 0.2689], ["As", 0.6246, 0.625, 0.2689], ["As", 0.8754, 0.875, 0.2689], ["Al", 0.0, 0.0, 0.2304], ["Ga", 0.25, 0.25, 0.2304], ["Al", 0.0, 0.5, 0.2304], ["Ga", 0.25, 0.75, 0.2304], ["Al", 0.5, 0.0, 0.2304], ["Ga", 0.75, 0.25, 0.2304], ["Al", 0.5, 0.5, 0.2304], ["Ga", 0.75, 0.75, 0.2304], ["As", 0.1246, 0.375, 0.192], ["As", 0.3754, 0.125, 0.192], ["As", 0.1246, 0.875, 0.192], ["As", 0.3754, 0.625, 0.192], ["As", 0.6246, 0.375, 0.192], ["As", 0.8754, 0.125, 0.192], ["As", 0.6246, 0.875, 0.192], ["As", 0.8754, 0.625, 0.192], ["Al", 0.0, 0.25, 0.1536], ["Ga", 0.25, 0.0, 0.1536], ["Al", 0.0, 0.75, 0.1536], ["Ga", 0.25, 0.5, 0.1536], ["Al", 0.5, 0.25, 0.1536], ["Ga", 0.75, 0.0, 0.1536], ["Al", 0.5, 0.75, 0.1536], ["Ga", 0.75, 0.5, 0.1536], ["As", 0.1246, 0.125, 0.1152], ["As", 0.3754, 0.375, 0.1152], ["As", 0.1246, 0.625, 0.1152], ["As", 0.3754, 0.875, 0.1152], ["As", 0.6246, 0.125, 0.1152], ["As", 0.8754, 0.375, 0.1152], ["As", 0.6246, 0.625, 0.1152], ["As", 0.8754, 0.875, 0.1152], ["Al", 0.9926, 0.0061, 0.0773], ["Ga", 0.2446, 0.2554, 0.077], ["Al", 0.9941, 0.5051, 0.0757], ["Ga", 0.2485, 0.7508, 0.0755], ["Al", 0.4954, 0.0037, 0.0786], ["Ga", 0.7453, 0.2597, 0.0751], ["Al", 0.5021, 0.4991, 0.0756], ["Ga", 0.7476, 0.753, 0.0761], ["As", 0.1091, 0.3716, 0.0373], ["As", 0.3863, 0.143, 0.043], ["As", 0.116, 0.8787, 0.0409], ["As", 0.3821, 0.6271, 0.037], ["As", 0.618, 0.3781, 0.0333], ["As", 0.8735, 0.136, 0.0383], ["As", 0.6038, 0.8681, 0.0406], ["As", 0.8799, 0.6387, 0.0365], ["Al", 0.035, 0.2211, 0.9896], ["Ga", 0.251, 0.015, 0.0125], ["Al", 0.9892, 0.7772, 0.9911], ["Ga", 0.2658, 0.4752, 0.0055], ["Al", 0.4845, 0.2546, 0.9883], ["Ga", 0.7086, 0.0256, 0.0101], ["Al", 0.5028, 0.7397, 0.9882], ["Ga", 0.7334, 0.5307, 0.9989], ["Nb", 0.984, 0.8145, 0.7388], ["O", 0.3307, 0.7662, 0.7873], ["O", 0.9272, 0.1493, 0.9613], ["O", 0.3035, 0.7933, 0.4218], ["O", 0.975, 0.9285, 0.5925], ["Nb", 0.8484, 0.675, 0.5248], ["O", 0.3146, 0.9537, 0.8571], ["O", 0.8316, 0.9273, 0.6425], ["Nb", 0.0029, 0.9674, 0.647], ["O", 0.7628, 0.9483, 0.9665], ["Nb", 0.037, 0.0159, 0.795], ["O", 0.166, 0.1277, 0.9848], ["Nb", 0.083, 0.5657, 0.8656], ["O", 0.7999, 0.0932, 0.8895], ["O", 0.8748, 0.2958, 0.8335], ["O", 0.0023, 0.6788, 0.8363], ["O", 0.3785, 0.7314, 0.9576], ["O", 0.7895, 0.8772, 0.9036], ["O", 0.3907, 0.9921, 0.6522], ["O", 0.7512, 0.9891, 0.4713], ["Nb", 0.6088, 0.627, 0.459], ["O", 0.0525, 0.0217, 0.5251], ["Nb", 0.9292, 0.1848, 0.8604], ["Nb", 0.8278, 0.4221, 0.9084], ["O", 0.755, 0.7506, 0.4372], ["O", 0.2347, 0.1785, 0.6404], ["O", 0.4744, 0.5432, 0.9008], ["O", 0.5177, 0.7604, 0.4564], ["O", 0.9459, 0.5198, 0.7893], ["O", 0.7014, 0.6301, 0.5034], ["O", 0.0024, 0.0028, 0.8977], ["O", 0.5852, 0.1069, 0.9826], ["O", 0.4286, 0.9925, 0.7956], ["O", 0.1156, 0.3806, 0.7392], ["O", 0.614, 0.9392, 0.6042], ["Nb", 0.8457, 0.8827, 0.4562], ["O", 0.9929, 0.914, 0.9664], ["O", 0.2496, 0.9481, 0.4789], ["Nb", 0.8551, 0.6687, 0.8104], ["O", 0.4431, 0.409, 0.4111], ["O", 0.4929, 0.6611, 0.8377], ["O", 0.8827, 0.0427, 0.8275], ["O", 0.0174, 0.1175, 0.62], ["O", 0.9024, 0.5829, 0.5574], ["O", 0.3987, 0.1949, 0.8478], ["O", 0.1073, 0.1108, 0.404], ["Nb", 0.7804, 0.9213, 0.5933], ["O", 0.2074, 0.1105, 0.9066], ["O", 0.0505, 0.3647, 0.6401], ["O", 0.6275, 0.5756, 0.4105], ["O", 0.1658, 0.9232, 0.6438], ["Nb", 0.7231, 0.7846, 0.9441], ["O", 0.1899, 0.8455, 0.9115], ["O", 0.2522, 0.1692, 0.716], ["O", 0.3637, 0.9597, 0.57], ["O", 0.2834, 0.533, 0.9546], ["O", 0.8615, 0.7313, 0.9623], ["Nb", 0.2973, 0.9267, 0.7676], ["O", 0.4839, 0.0191, 0.9007], ["O", 0.1115, 0.6357, 0.4066], ["O", 0.783, 0.7906, 0.5655], ["O", 0.1198, 0.6068, 0.9113], ["Nb", 0.2361, 0.2189, 0.9424], ["O", 0.6367, 0.6572, 0.9769], ["O", 0.3131, 0.9442, 0.7204], ["O", 0.105, 0.3083, 0.9534], ["O", 0.1479, 0.4131, 0.857], ["O", 0.9208, 0.8275, 0.5023], ["Nb", 0.1662, 0.2245, 0.754], ["Nb", 0.3193, 0.7845, 0.5516], ["Nb", 0.8986, 0.0102, 0.9388], ["O", 0.5053, 0.5125, 0.472], ["Nb", 0.48, 0.0104, 0.9507], ["O", 0.1262, 0.7108, 0.9781], ["O", 0.3077, 0.6112, 0.5508], ["O", 0.3488, 0.3765, 0.5089], ["Nb", 0.0802, 0.5245, 0.7623], ["O", 0.8047, 0.8124, 0.8324], ["O", 0.9368, 0.6074, 0.484], ["Nb", 0.1539, 0.9686, 0.8779], ["O", 0.9746, 0.8505, 0.6922], ["O", 0.6323, 0.1412, 0.4012], ["O", 0.2494, 0.2934, 0.795], ["O", 0.9272, 0.524, 0.8836], ["O", 0.2195, 0.3776, 0.5807], ["O", 0.6808, 0.4369, 0.8843], ["O", 0.7238, 0.5876, 0.8284], ["O", 0.2556, 0.5275, 0.4546], ["O", 0.8048, 0.4664, 0.9556], ["Nb", 0.337, 0.6375, 0.8192], ["Nb", 0.4474, 0.0373, 0.8457], ["O", 0.8103, 0.0622, 0.5659], ["O", 0.5644, 0.8565, 0.9574], ["Nb", 0.7693, 0.9587, 0.8568], ["Nb", 0.2395, 0.0529, 0.6719], ["Nb", 0.609, 0.585, 0.8687], ["O", 0.8783, 0.9047, 0.4024], ["O", 0.8568, 0.7238, 0.7627], ["Nb", 0.0795, 0.5699, 0.462], ["O", 0.0894, 0.9111, 0.8349], ["Nb", 0.2923, 0.3316, 0.8419], ["Nb", 0.4476, 0.9199, 0.6096], ["O", 0.6159, 0.9881, 0.8434], ["O", 0.1226, 0.8761, 0.7652], ["O", 0.0824, 0.1368, 0.8426], ["O", 0.0052, 0.4626, 0.431], ["O", 0.0171, 0.9489, 0.4501], ["O", 0.1684, 0.8235, 0.5422], ["O", 0.1176, 0.4876, 0.5096], ["Nb", 0.4067, 0.4364, 0.9326], ["O", 0.4038, 0.7662, 0.6017], ["O", 0.6719, 0.6861, 0.9012], ["O", 0.3985, 0.1657, 0.9548], ["O", 0.2026, 0.5524, 0.7949], ["O", 0.9198, 0.9467, 0.7655], ["Nb", 0.2479, 0.4624, 0.5376], ["Nb", 0.1025, 0.8883, 0.4917], ["O", 0.46, 0.9895, 0.4329], ["O", 0.9146, 0.2861, 0.905], ["Nb", 0.385, 0.8684, 0.4562], ["Nb", 0.9772, 0.0791, 0.565], ["O", 0.071, 0.0619, 0.6856], ["Nb", 0.1186, 0.273, 0.6103], ["O", 0.0699, 0.6598, 0.735], ["O", 0.0201, 0.1637, 0.7669], ["O", 0.1267, 0.7342, 0.4752], ["O", 0.3409, 0.3451, 0.9826], ["O", 0.401, 0.8115, 0.511], ["O", 0.0269, 0.2372, 0.5659], ["Nb", 0.3572, 0.4053, 0.4538], ["O", 0.3159, 0.3319, 0.9033], ["O", 0.3509, 0.9525, 0.975], ["O", 0.2084, 0.0653, 0.7833], ["O", 0.3823, 0.4585, 0.8327], ["O", 0.5348, 0.3614, 0.9523], ["Nb", 0.2282, 0.7074, 0.9406], ["O", 0.2444, 0.6632, 0.8578], ["O", 0.2693, 0.2793, 0.4372]]}, "structure_after_r2scan": {"lattice_angstrom": [[11.347, 0.0, 0.0], [0.0, 11.347, 0.0], [0.0, 0.0, 36.931]], "sites_fractional": [["Al", 0.0149, 0.9896, 0.3965], ["Ga", 0.2176, 0.2151, 0.39], ["Al", 0.0274, 0.5186, 0.3835], ["Ga", 0.2279, 0.7253, 0.3804], ["Al", 0.526, 0.0359, 0.3897], ["Ga", 0.7276, 0.2166, 0.3694], ["Al", 0.5245, 0.5001, 0.3817], ["Ga", 0.7739, 0.7752, 0.3833], ["As", 0.1299, 0.3704, 0.348], ["As", 0.3726, 0.1248, 0.3499], ["As", 0.1215, 0.8743, 0.3474], ["As", 0.3808, 0.6204, 0.3466], ["As", 0.6292, 0.3758, 0.3402], ["As", 0.8913, 0.1145, 0.3465], ["As", 0.621, 0.8798, 0.3495], ["As", 0.8773, 0.6247, 0.3476], ["Al", 0.0011, 0.2516, 0.3083], ["Ga", 0.2512, 0.9991, 0.3098], ["Al", 0.0005, 0.7509, 0.308], ["Ga", 0.2521, 0.4966, 0.3083], ["Al", 0.4922, 0.2457, 0.3078], ["Ga", 0.7514, 0.9997, 0.3089], ["Al", 0.5006, 0.7531, 0.3088], ["Ga", 0.7559, 0.5047, 0.3062], ["As", 0.1246, 0.125, 0.2689], ["As", 0.3754, 0.375, 0.2689], ["As", 0.1246, 0.625, 0.2689], ["As", 0.3754, 0.875, 0.2689], ["As", 0.6246, 0.125, 0.2689], ["As", 0.8754, 0.375, 0.2689], ["As", 0.6246, 0.625, 0.2689], ["As", 0.8754, 0.875, 0.2689], ["Al", 0.0, 0.0, 0.2304], ["Ga", 0.25, 0.25, 0.2304], ["Al", 0.0, 0.5, 0.2304], ["Ga", 0.25, 0.75, 0.2304], ["Al", 0.5, 0.0, 0.2304], ["Ga", 0.75, 0.25, 0.2304], ["Al", 0.5, 0.5, 0.2304], ["Ga", 0.75, 0.75, 0.2304], ["As", 0.1246, 0.375, 0.192], ["As", 0.3754, 0.125, 0.192], ["As", 0.1246, 0.875, 0.192], ["As", 0.3754, 0.625, 0.192], ["As", 0.6246, 0.375, 0.192], ["As", 0.8754, 0.125, 0.192], ["As", 0.6246, 0.875, 0.192], ["As", 0.8754, 0.625, 0.192], ["Al", 0.0, 0.25, 0.1536], ["Ga", 0.25, 0.0, 0.1536], ["Al", 0.0, 0.75, 0.1536], ["Ga", 0.25, 0.5, 0.1536], ["Al", 0.5, 0.25, 0.1536], ["Ga", 0.75, 0.0, 0.1536], ["Al", 0.5, 0.75, 0.1536], ["Ga", 0.75, 0.5, 0.1536], ["As", 0.1246, 0.125, 0.1152], ["As", 0.3754, 0.375, 0.1152], ["As", 0.1246, 0.625, 0.1152], ["As", 0.3754, 0.875, 0.1152], ["As", 0.6246, 0.125, 0.1152], ["As", 0.8754, 0.375, 0.1152], ["As", 0.6246, 0.625, 0.1152], ["As", 0.8754, 0.875, 0.1152], ["Al", 0.9958, 0.0018, 0.0765], ["Ga", 0.2461, 0.2539, 0.0772], ["Al", 0.9962, 0.5027, 0.0755], ["Ga", 0.2507, 0.7477, 0.0761], ["Al", 0.4967, 0.002, 0.0781], ["Ga", 0.7463, 0.2568, 0.0753], ["Al", 0.5025, 0.4971, 0.0753], ["Ga", 0.7477, 0.7525, 0.0764], ["As", 0.1072, 0.3648, 0.0362], ["As", 0.3856, 0.1396, 0.0411], ["As", 0.1155, 0.8675, 0.0391], ["As", 0.3814, 0.6222, 0.035], ["As", 0.6148, 0.3704, 0.0321], ["As", 0.8715, 0.1309, 0.0361], ["As", 0.6021, 0.8631, 0.0393], ["As", 0.879, 0.6366, 0.0353], ["Al", 0.0259, 0.2117, 0.9897], ["Ga", 0.2512, 0.005, 0.0125], ["Al", 0.9917, 0.7624, 0.9893], ["Ga", 0.2636, 0.4674, 0.0044], ["Al", 0.484, 0.2421, 0.9854], ["Ga", 0.706, 0.0194, 0.008], ["Al", 0.5023, 0.7346, 0.987], ["Ga", 0.7334, 0.5222, 0.0002], ["Nb", 0.0008, 0.7815, 0.7351], ["O", 0.3541, 0.7544, 0.7801], ["O", 0.9309, 0.1346, 0.9574], ["O", 0.3051, 0.7954, 0.4193], ["O", 0.9722, 0.9165, 0.5903], ["Nb", 0.8533, 0.6709, 0.521], ["O", 0.3047, 0.942, 0.8521], ["O", 0.8364, 0.9141, 0.642], ["Nb", 0.006, 0.9532, 0.6457], ["O", 0.7676, 0.9363, 0.9652], ["Nb", 0.025, 0.9926, 0.7908], ["O", 0.1616, 0.1203, 0.985], ["Nb", 0.0779, 0.5608, 0.8599], ["O", 0.7931, 0.1095, 0.8797], ["O", 0.9022, 0.295, 0.8265], ["O", 0.9816, 0.694, 0.8449], ["O", 0.3849, 0.7238, 0.9532], ["O", 0.7772, 0.8834, 0.9001], ["O", 0.3886, 0.9942, 0.6501], ["O", 0.753, 0.992, 0.4658], ["Nb", 0.6107, 0.6221, 0.4567], ["O", 0.0492, 0.0184, 0.5233], ["Nb", 0.9419, 0.1875, 0.8566], ["Nb", 0.8363, 0.4181, 0.9105], ["O", 0.7534, 0.7503, 0.4348], ["O", 0.229, 0.1728, 0.6388], ["O", 0.475, 0.5261, 0.8965], ["O", 0.5157, 0.7532, 0.4542], ["O", 0.0238, 0.5285, 0.8012], ["O", 0.7054, 0.6226, 0.5006], ["O", 0.9893, 0.9877, 0.8923], ["O", 0.5851, 0.0995, 0.9787], ["O", 0.4246, 0.9893, 0.7927], ["O", 0.0912, 0.359, 0.7378], ["O", 0.6143, 0.9247, 0.6035], ["Nb", 0.8462, 0.881, 0.4535], ["O", 0.0053, 0.9008, 0.9643], ["O", 0.2492, 0.9465, 0.4763], ["Nb", 0.8551, 0.6833, 0.8123], ["O", 0.4397, 0.4073, 0.4074], ["O", 0.5002, 0.6243, 0.831], ["O", 0.8935, 0.0434, 0.8236], ["O", 0.0218, 0.1032, 0.6163], ["O", 0.9192, 0.5829, 0.5527], ["O", 0.3899, 0.1806, 0.8456], ["O", 0.1073, 0.1083, 0.3999], ["Nb", 0.7811, 0.9073, 0.5925], ["O", 0.2068, 0.0924, 0.9093], ["O", 0.0375, 0.3582, 0.6356], ["O", 0.6283, 0.5753, 0.4078], ["O", 0.1697, 0.9168, 0.6413], ["Nb", 0.7193, 0.7751, 0.9427], ["O", 0.1894, 0.8381, 0.9084], ["O", 0.2437, 0.1619, 0.7142], ["O", 0.3719, 0.9567, 0.5684], ["O", 0.2877, 0.5262, 0.9536], ["O", 0.8643, 0.7267, 0.957], ["Nb", 0.3024, 0.9142, 0.7657], ["O", 0.4752, 0.0029, 0.8981], ["O", 0.1109, 0.635, 0.4032], ["O", 0.7823, 0.7809, 0.5634], ["O", 0.1702, 0.6009, 0.8988], ["Nb", 0.2292, 0.2125, 0.9453], ["O", 0.6398, 0.654, 0.9746], ["O", 0.3149, 0.9399, 0.7186], ["O", 0.096, 0.3005, 0.9529], ["O", 0.1298, 0.4013, 0.854], ["O", 0.92, 0.8262, 0.5], ["Nb", 0.1539, 0.2067, 0.7535], ["Nb", 0.3192, 0.7789, 0.5501], ["Nb", 0.9059, 0.9907, 0.9384], ["O", 0.507, 0.5064, 0.4685], ["Nb", 0.4732, 0.0014, 0.9489], ["O", 0.1207, 0.6912, 0.9722], ["O", 0.3033, 0.6069, 0.548], ["O", 0.3454, 0.3773, 0.5069], ["Nb", 0.1136, 0.5039, 0.7605], ["O", 0.795, 0.828, 0.8231], ["O", 0.9372, 0.6074, 0.4794], ["Nb", 0.1522, 0.9687, 0.878], ["O", 0.9925, 0.8252, 0.6885], ["O", 0.6299, 0.1402, 0.3979], ["O", 0.2313, 0.2785, 0.7931], ["O", 0.9418, 0.5235, 0.8898], ["O", 0.2114, 0.3666, 0.5775], ["O", 0.6942, 0.4335, 0.8834], ["O", 0.7366, 0.5842, 0.8286], ["O", 0.2561, 0.5241, 0.4498], ["O", 0.8075, 0.4527, 0.9578], ["Nb", 0.3498, 0.6145, 0.8071], ["Nb", 0.4408, 0.0271, 0.8449], ["O", 0.805, 0.0465, 0.5639], ["O", 0.5656, 0.8526, 0.9561], ["Nb", 0.7654, 0.9686, 0.8557], ["Nb", 0.2391, 0.0495, 0.6706], ["Nb", 0.612, 0.5723, 0.8674], ["O", 0.8808, 0.8986, 0.3995], ["O", 0.8793, 0.6899, 0.7619], ["Nb", 0.0813, 0.5677, 0.4582], ["O", 0.0868, 0.9134, 0.8317], ["Nb", 0.2685, 0.3103, 0.8431], ["Nb", 0.4477, 0.9135, 0.6088], ["O", 0.6125, 0.9903, 0.8403], ["O", 0.1307, 0.842, 0.7622], ["O", 0.1046, 0.1451, 0.8484], ["O", 0.0055, 0.4619, 0.4274], ["O", 0.0181, 0.9481, 0.4473], ["O", 0.1712, 0.823, 0.5393], ["O", 0.1177, 0.4834, 0.5055], ["Nb", 0.4001, 0.4263, 0.9298], ["O", 0.3988, 0.7615, 0.6011], ["O", 0.6664, 0.6844, 0.8983], ["O", 0.3977, 0.1554, 0.9516], ["O", 0.2756, 0.522, 0.7693], ["O", 0.9222, 0.9139, 0.76], ["Nb", 0.243, 0.4576, 0.5356], ["Nb", 0.1028, 0.8864, 0.489], ["O", 0.463, 0.9848, 0.4304], ["O", 0.9171, 0.2823, 0.9018], ["Nb", 0.3871, 0.8662, 0.4542], ["Nb", 0.9719, 0.0693, 0.5635], ["O", 0.0649, 0.0533, 0.6825], ["Nb", 0.111, 0.2651, 0.6077], ["O", 0.0765, 0.624, 0.7293], ["O", 0.0071, 0.1442, 0.7652], ["O", 0.1264, 0.7339, 0.4715], ["O", 0.3303, 0.3313, 0.9786], ["O", 0.4001, 0.809, 0.5095], ["O", 0.0158, 0.2297, 0.5641], ["Nb", 0.3586, 0.4019, 0.451], ["O", 0.3041, 0.3206, 0.902], ["O", 0.345, 0.9424, 0.9728], ["O", 0.1945, 0.0453, 0.7785], ["O", 0.358, 0.4335, 0.8324], ["O", 0.5276, 0.3514, 0.9498], ["Nb", 0.2332, 0.7001, 0.9376], ["O", 0.223, 0.6418, 0.8343], ["O", 0.2714, 0.2754, 0.4348]]}, "definitions": "The barrier for holes is the channel's valence edge less the insulator's, and that for electrons is the insulator's conduction edge less the channel's. By our own rule, the glass's valence edge passes over one filled level for every 20 anions, which in oxides usually puts it 0.2 to 0.7 eV under the highest, and with nitrogen can put it further. Its conduction edge passes over up to as many empty levels that are spread over fewer than ten atoms.", "run_times": ["r²SCAN and HSE06 on the channel's crystal in our DFT code (8 atoms): 41 s on 16 vCPUs (AMD EPYC).", "melt, quench and vibrations of the glass with PET-MAD, 6 runs (98 atoms): 1,696 to 1,790 s each on 4 vCPUs (Intel Xeon).", "r²SCAN relaxation of the glass in our DFT code, 6 runs (98 atoms): 217 to 749 s each on 16 vCPUs (AMD EPYC, Intel Xeon).", "levels of the glass in our DFT code, once with HSE06 and twice with dielectric-dependent PBE0, 6 runs (98 atoms): 242 to 459 s each on 16 vCPUs (AMD EPYC).", "melt and quench of the insulator on the channel with PET-MAD, 10 runs (226 atoms): 502 to 2,036 s each on 16 vCPUs (AMD EPYC, Intel Xeon).", "r²SCAN relaxation of the stack in our DFT code, 10 runs (226 atoms): 325 to 538 s each on 16 vCPUs (AMD EPYC, Intel Xeon)."]}